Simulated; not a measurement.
{"formula": "SrZnP2", "space_group": "Pnma", "property": "optical response and colour of a metal", "method": {"name": "r²SCAN", "program": "dft", "known_error": "In our tests on 21 metals, its reflectance near 633 nm missed the measured one by 4 percentage points in the median, but by 19 to 28 in copper, TiN and AuAl₂, and in an earlier test by 38 in VN."}, "notes": ["The spectrum is that of independent particles, without local fields or spin–orbit coupling. The free electrons' damping isn't calculated, but taken as 0.1 eV. The transitions between bands are smeared by 0.1 eV, and their lifetimes, which would smooth peaks and dips, are left out.", "A reflectance is a flat surface's at normal incidence, and the colour is that of its mirror reflection in daylight. They and ε are means over polarisations. The film is free-standing and has that mean ε, and the sunlight is AM1.5G. The sphere is far smaller than the wavelength, and a value for a range is a mean over photon energy."], "caution": "Some of these results are doubtful; see the notes after them.", "structure": {"cell": {"a": 21.731, "b": 3.856, "c": 4.02}, "sites": [["Sr", "4c", 0.1098, 0.25, 0.189], ["Zn", "4c", 0.2502, 0.25, 0.6878], ["P", "4c", 0.0029, 0.25, 0.6738], ["P", "4c", 0.3179, 0.25, 0.1878]], "relaxed_in": "r²SCAN", "starting_structure": "a calculated one from the Alexandria database"}, "values": {"unscreened_plasma_energy_of_free_electrons_eV": null, "polarisation_of_plasmon_and_onset": "none, as they are those of the mean ε", "lowest_plasmon_eV": null, "interband_onset_eV": null, "reflectance_percent": {"450 nm": 34, "550 nm": 32, "633 nm": 31, "650 nm": 30}, "permittivity_at_633_nm": {"ε1": 11, "ε2": 3.4}, "interband_ε2": {"0.5 eV": 7.8, "0.75 eV": 6.7, "1 eV": 5.9, "1.25 eV": 4.9, "1.5 eV": 4.0, "2 eV": 3.5, "3 eV": 7.6, "5 eV": 14}, "colour_CIELAB": {"L*": 63, "a*": 0, "b*": -3, "C*": 3}, "sunlight_absorbed_by_an_opaque_piece_percent": 68, "daylight_through_a_10_nm_film_percent": 54, "width_of_hyperbolic_range_eV": 0.0, "absorption_of_a_small_sphere_in_water_um2_per_um3": {"400 to 700 nm": 4.9, "700 to 1350 nm": 2.9}, "mean_interband_ε2_from_800_to_2500_nm": 5.8}, "ground_state": {"method": "r²SCAN", "program": "dft", "energy_above_hull_meV_per_atom": 78, "magnetic_order": "none"}, "notes_on_the_results": {"notes": ["In this method it is a semimetal, whose few free carriers depend on how the Fermi level is smeared. Their plasma energy comes out about 0.9 eV (0.3 along a, 1.4 along b and 0.7 along c), which is too rough to count as a value, and the plasmon gets none either.", "Up to 8 eV, the mean ε₂ of the transitions between bands has local peaks of 8.0 at 0.6 eV and 15 at 4.6 eV. It is already over 1 at 0.3 eV, the lowest energy that is looked at, so no onset is given.", "The absorption of a small sphere of it in water has no strong, clear peak between 0.5 and 5 eV, but rises to 35 μm² per μm³ by 5 eV. The sphere's plasmon needs ε₁ near −3.5 and a small ε₂.", "From 4.77 eV to 5.20 eV, ε₁ is negative for one polarisation and positive for another. But to count as hyperbolic it has to be larger in size than ε₂ in both, and no such range is 0.05 eV wide. Within that stretch it comes nearest at 4.88 eV, where ε is 2.9 + 15i along a, −1.2 + 15i along b and 0.97 + 13i along c.", "The remaining notes are on the crystal's structure and ground state.", "The ground state's bands, in r²SCAN, touch or overlap only slightly, and that functional can close a real gap."]}, "run_times": {"this_property": ["r²SCAN single point with independent-particle optics (16 atoms, 98 k-points, 182 bands, k·p interpolation between the k-points): 3.2 min on 4 vCPUs (AMD EPYC)."]}}